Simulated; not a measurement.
{"formula": "CaAlF5", "space_group": "C2/c", "property": "elastic stiffness", "method": {"name": "r²SCAN, from the stresses under strains of about 1% with the atoms relaxed, at 0 K", "program": "dft", "known_error": "In our tests of r²SCAN on semiconductors and insulators without moments, the bulk modulus was typically 6% from the measured one (167 crystals), and the shear modulus 4%, mostly too high (57)."}, "notes": ["The constants are the independent ones, in Voigt's notation, with x along a and y in the plane of a and b.", "The first three moduli are a polycrystal's, as Hill's means of Reuss's and Voigt's bounds, and they give the sound speeds and the Debye temperature. The hydrostatic bulk modulus is a single crystal's, in the limit of zero pressure. The minimum conductivity is Cahill's estimate of what vibrations alone would carry in the same solid fully disordered, at high temperature, and isn't the crystal's.", "An elastically stable crystal can still have unstable vibrations.", "The remaining notes are on the crystal's structure and ground state.", "The gap of a halide in r²SCAN is typically 25 to 35% too narrow, by our tests."], "caution": "Some of these results are doubtful; see the notes after them.", "structure": {"cell": {"a": 8.722, "b": 6.311, "c": 7.324, "beta": 114.95}, "sites": [["Ca", "4e", 0, 0.4553, 0.25], ["Al", "4a", 0, 0, 0], ["F", "4e", 0, 0.0598, 0.25], ["F", "8f", 0.0123, 0.2836, 0.9725], ["F", "8f", 0.2219, 0.0188, 0.6139]], "relaxed_in": "r²SCAN", "starting_structure": "a measured one from the Crystallography Open Database"}, "values": {"bulk_modulus_GPa": 85.6, "shear_modulus_GPa": 40.3, "young_modulus_GPa": 105, "poisson_ratio": 0.3, "elastically_stable": true, "elastic_constants_GPa": {"C11": 203, "C12": 25.4, "C13": 64.4, "C22": 153, "C23": 55.0, "C33": 132, "C44": 53.8, "C55": 64.6, "C66": 26.1, "C15": 62.3, "C25": -19.4, "C35": -24.4, "C46": -17.2}, "density_g_per_cm3": 2.94, "hydrostatic_bulk_modulus_GPa": 84.9, "bulk_modulus_bounds_GPa": [84.9, 86.3], "shear_modulus_bounds_GPa": [29.0, 51.7], "universal_anisotropy_index": 3.9, "bulk_over_shear_modulus": 2.12, "young_moduli_along_x_y_z_GPa": [78.9, 127, 65.1], "linear_compressibilities_along_x_y_z_per_TPa": [2.97, 4.53, 4.27], "longitudinal_sound_speed_km_per_s": 6.88, "transverse_sound_speed_km_per_s": 3.7, "mean_sound_speed_km_per_s": 4.13, "debye_temperature_K": 523, "minimum_lattice_thermal_conductivity_W_per_m_K": 1.4}, "ground_state": {"method": "r²SCAN", "program": "dft", "energy_above_hull_meV_per_atom": 5, "magnetic_order": "none"}, "notes_on_the_results": {"notes": ["The crystal is so anisotropic that its polycrystal's shear modulus, and what follows from that, is only a rough guide."]}, "run_times": {"this_property": ["r²SCAN relaxation in a fixed cell for the elastic constants, 9 runs (14 atoms, 100 k-points): from 8 s (4 steps) to 14 s (5 steps) on 16 vCPUs, summing to 1.8 min."]}}